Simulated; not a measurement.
{"formula": "NH4KI2", "space_group": "I4_1/amd", "property": "spin–orbit splittings at the band edges", "method": {"name": "r²SCAN with spin–orbit coupling", "program": "dft", "known_error": "In our tests on 11 semiconductors with no atom heavier than tellurium, r²SCAN's split-off energies were typically 5% under the measured ones (in Carrier and Wei, arXiv:cond-mat/0403409), while its gaps are usually too narrow, and its spin splittings have had only one test against measurement (Sakano et al., arXiv:1205.3005)."}, "notes": ["The bands, and so the gap, were made self-consistent with spin–orbit coupling, with no atom moved.", "The crystal has an inversion, which with time reversal keeps every level twofold, so no band's spins are split.", "The remaining notes are on the crystal's structure and ground state.", "The gap in r²SCAN is typically 20 to 30% too narrow, by our tests.", "With spin–orbit coupling a gap in r²SCAN is usually too narrow, so it needn't be nearer the real one than the gap without."], "caution": "Some of these results are doubtful; see the notes after them.", "structure": {"origin_choice": 2, "cell": {"a": 7.162, "c": 14.474}, "sites": [["K", "4a", 0, 0.75, 0.125], ["N", "4b", 0, 0.25, 0.375], ["H", "16h", 0, 0.1322, 0.4151], ["I", "8e", 0, 0.25, 0.1241]], "relaxed_in": "r²SCAN", "starting_structure": "a calculated one from the Alexandria database"}, "values": {"r²SCAN_gap_without_the_coupling_eV": 4.29, "r²SCAN_gap_with_the_coupling_eV": 3.98, "valence_top_at": "Γ", "conduction_bottom_at": "Γ", "valence_spin_splitting_meV": 0, "valence_spin_splitting_coefficient_α_eV_Å": 0, "conduction_spin_splitting_meV": 0, "conduction_spin_splitting_coefficient_α_eV_Å": 0}, "ground_state": {"method": "r²SCAN", "program": "dft", "energy_above_hull_meV_per_atom": 17, "magnetic_order": "none"}, "notes_on_the_results": {"notes": ["Without the coupling, the valence edge at Γ has three levels within 2.7 meV. With it, the second pair of levels there lies 1.4 meV lower than the first, and the third 323 meV lower. The closest fit to one threefold level has a split-off energy of 322 meV. That doesn't count as a value, since without the coupling another level lies only 290 meV beyond them, and may be among those pairs.", "Without the coupling, the conduction edge isn't a threefold level that lies clear of the other bands, so it gets no split-off energy."]}, "run_times": {"this_property": ["r²SCAN+SOC single point with band energies (16 atoms, 32 k-points, with a search for the band edges over many further k-points): 16 s on 16 vCPUs (Intel Xeon)."]}}